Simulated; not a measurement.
{"formula": "BaAs2", "space_group": "Pc", "property": "point defect", "of": {"defect": "Sn on As's site", "site": ["As", "2a", 0.898, 0.3467, 0.7138]}, "method": {"name": "r²SCAN+rVV10 supercell at one k-point, searched from several starting structures in PBEsol, corrected for its size, and set against HSE06's band edges", "program": "VASP 6.6.1, with our DFT code for the band edges and the permittivity, and pydefect 0.10.1 for the correction", "known_error": "Twenty-four acceptors' levels were 0.26 eV from measured ones on average, and mostly too deep; formation energies were 0.5 eV off for Schottky and Frenkel pairs, nearly all in halides, and a like calculation of neutral oxygen vacancies was 0.8 eV off."}, "notes": ["Only the nearest neighbours are listed, so longer bonds may be left out."], "caution": "Some of these results are doubtful; see the notes after them.", "structure": {"cell": {"a": 6.58, "b": 12.606, "c": 8.099, "beta": 127.96}, "sites": [["Ba", "2a", 0, 0.0771, 0], ["Ba", "2a", 0.2791, 0.2741, 0.5697], ["Ba", "2a", 0.5516, 0.4163, 0.2027], ["As", "2a", 0.1051, 0.4885, 0.2394], ["As", "2a", 0.4305, 0.0777, 0.9055], ["As", "2a", 0.5727, 0.1083, 0.4622], ["As", "2a", 0.7189, 0.155, 0.2526], ["As", "2a", 0.8529, 0.3439, 1.0026], ["As", "2a", 0.898, 0.3467, 0.7138]], "relaxed_in": "r²SCAN+rVV10", "starting_structure": "a measured one from the Crystallography Open Database"}, "values": {"host_band_gap_eV": 0.82, "stable_charges": null, "transition_levels": [{"charges": "0/-1", "above_valence_band_eV": null, "below_conduction_band_eV": null}], "formation_energy_with_fermi_level_at_valence_band_top_eV": {"0": null, "-1": 1.46}, "formation_energy_with_fermi_level_in_mid_gap_eV": 1.05, "growth_for_these_energies": {"favours_the_defect": "most", "chemical_potentials_from_elements_at_0_K_eV": {"Sn": -0.34, "As": -0.2}, "in_equilibrium_with": ["solid Ba₃Sn₂As₄ from the Materials Project"]}, "unpaired_electrons": {"0": 1, "-1": 0}}, "ground_state": {"method": "r²SCAN+rVV10", "program": "our DFT code", "energy_above_hull_meV_per_atom": 0, "magnetic_order": "none"}, "notes_on_the_results": {"notes": ["Charges from +1 to −1 were calculated, in a supercell of 54 atoms whose images lie 10.4 Å apart. There, at one mean-value k-point, away from Γ, VASP relaxed eleven defect structures with PBEsol, and then, with r²SCAN+rVV10, the best at each charge that the defect held. A relaxation stops, often at its first step in the second functional, once it is predicted to gain under 4 meV more in the first or 8 meV in the second, and that gain is counted. One that runs out of steps may have up to 50 meV left. The size correction (after Kumagai and Oba) uses a static permittivity of 16 to 22 by axis. Of three sites it is on the one that is lowest at a charge of −1, by 0.22 and 0.24 eV in PBEsol. Its other charges were started only there, and on another site its levels may differ. Of the six sites that As has, only three were calculated.", "Aligned by the mean electrostatic potential, HSE06's valence-band top lies 0.19 eV below r²SCAN+rVV10's, and its conduction-band bottom 0.13 eV above r²SCAN+rVV10's, whose gap is 0.50 eV with the supercell's settings. Unless it is said below, a deep level stays put while those edges move, so its depth changes by that edge's shift.", "At a charge of −1, it has 2 As at 2.66 to 2.69 Å, where As had 2 As at 2.42 to 2.53 Å. At a charge of +1, it has 3 As at 2.65 to 2.98 Å, where As had 2 As at 2.42 to 2.53 Å, and lies 0.7 Å off the site.", "The following capture's numbers are only for information, and aren't settled, since the energy of one of its two charges isn't. At a charge of 0 the defect can capture an electron from the conduction-band bottom, which frees 0.63 eV. The atoms then move, by 3.7 amu^½ Å in mass-weighted distance, and give 0.16 eV to phonons, so the emission peaks at 0.47 eV. Of that relaxation, 0.05 eV is the correction for the cell's size, mostly for the ions' polarisation beyond it. The motion and its forces are only those within the cell. By the forces that set off that motion, the phonons' mean energy is 15 meV, and so the Huang–Rhys factor is 10. That makes the band 0.11 eV wide at half its height in the cold, and 0.21 eV at 300 K. The two states' parabolas cross 0.36 eV up, which is the classical barrier to capture without light. Any error in HSE06's gap passes into these energies. This capture is at the level (0/−1), 0.19 eV above the valence-band top and 0.63 eV below the conduction-band bottom. That isn't among the levels above, since the state at a charge of 0 misses being stable by 0.11 eV where it comes nearest. In that state, with one unpaired electron and 38% of the atoms' spin on one Sn, it has 3 As at 2.66 to 3.22 Å, where As had 2 As at 2.42 to 2.53 Å, and lies 0.4 Å off the site.", "The charge 0 misses being stable by 0.11 eV. But its hole is taken to move with the valence-band top from r²SCAN to HSE06, which adds 0.19 eV, while those at +1 aren't, in much the same structure. So it may be stable, and its energy and levels aren't settled. Whether a charge more positive than 0 is stable isn't known, since that turns on an energy that this method can't give.", "These numbers aren't settled, and are only for information. The charges that came out stable are +1 and −1. With the Fermi level at the valence-band top, the formation energy came out at 0.85 eV at a charge of +1 and 1.26 eV at 0. Counted from the valence-band top, the runs put the level (+1/−1) at 0.30 eV.", "The remaining notes are on the crystal's structure and ground state.", "At its size, the gap in r²SCAN+rVV10 is typically 20 to 40% too narrow, by our tests, and can be under half the real one."]}, "run_times": {"this_property": ["Our DFT code, r²SCAN single point (18 atoms, 18 k-points): 29 s on 4 vCPUs (AMD EPYC).", "Our DFT code, r²SCAN single point (18 atoms, 80 k-points): 26 s on 16 vCPUs (AMD EPYC).", "Our DFT code, r²SCAN single point with band energies, 2 runs (18 atoms, 48 k-points): 47 s (bands at 21 k-points) and 56 s (bands at 108 k-points) on 16 vCPUs (AMD EPYC).", "Our DFT code, r²SCAN single point with band energies (18 atoms, 40 k-points, bands at 4 k-points): 43 s on 4 vCPUs (AMD EPYC).", "Our DFT code, HSE06 single point with band energies (18 atoms, 32 k-points, bands at 5 k-points): 5.3 min on 32 vCPUs (AMD EPYC).", "Our DFT code, r²SCAN DFPT Γ-point phonons, permittivity and Born charges with their ground state (18 atoms, 80 k-points, 196-point k-mesh for the density and further k-points of its own for the field's response): 11 min on 16 vCPUs (AMD EPYC).", "pydefect, finite-size charge corrections, 12 runs: 2 to 3 s each on 4 vCPUs, summing to 25 s.", "Its runs, timed or not, include those on the perfect crystal, and any on an element, but not those behind its hull of competing phases."]}}